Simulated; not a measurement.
{"formula": "CaPd4In3", "space_group": "P4/mmm", "property": "electric field gradients and quadrupole couplings", "method": {"name": "r²SCAN", "program": "our DFT code", "known_error": "In our tests on 74 crystals, 83 quadrupole couplings of various elements lay typically 10% from the measured ones, and within 25% four times in five, though small ones can be far off."}, "notes": ["The gradients are for atoms at rest. Vzz is the tensor's principal value of largest size. A coupling is the size of eQVzz/h, for the isotope's tabulated quadrupole moment Q (Stone, IAEA, INDC(NDS)-0833, 2021). A site's number counts its element's sites in the structure's order.", "Spin–orbit coupling is left out, which can move the gradients at and beside In. In our tests it moved some heavy elements' by next to nothing, and Bi's in Bi₂Se₃ by over half.", "The gradient at Pd is what is left of large parts that cancel. In our repeats of gradients over 0.3 × 10²¹ V/m² that passed our other checks, our DFT code's and VASP's sizes differed by over a quarter at 3 of 36 sites of Pd and 12 of 55 of Pt."], "caution": "Some of these results are doubtful; see the notes after them.", "values": {"sites": {"Ca": {"Vzz_1e21_V_per_m2": -0.11, "asymmetry": 0.0, "isotope": "43Ca", "quadrupole_coupling_size_MHz": 0.109, "highest_NQR_line_MHz": 0.023}, "Pd": {"Vzz_1e21_V_per_m2": 1.98, "asymmetry": 0.63, "isotope": "105Pd", "quadrupole_coupling_size_MHz": 31.6, "highest_NQR_line_MHz": 8.9}, "In1": {"Vzz_1e21_V_per_m2": -3.66, "asymmetry": 0.0, "Vzz_axis": "along c", "isotope": "115In", "quadrupole_coupling_size_MHz": 68.3, "highest_NQR_line_MHz": 11.4}, "In2": {"Vzz_1e21_V_per_m2": 5.43, "asymmetry": 0.0, "Vzz_axis": "along c", "isotope": "115In", "quadrupole_coupling_size_MHz": 101, "highest_NQR_line_MHz": 16.9}, "In3": {"Vzz_1e21_V_per_m2": 2.96, "asymmetry": 0.0, "Vzz_axis": "along c", "isotope": "115In", "quadrupole_coupling_size_MHz": 55.3, "highest_NQR_line_MHz": 9.22}}}, "structure": {"cell": {"a": 4.686, "c": 6.656}, "sites": [["Ca", "1a", 0, 0, 0], ["Pd", "4i", 0, 0.5, 0.2695], ["In", "1b", 0, 0, 0.5], ["In", "1c", 0.5, 0.5, 0], ["In", "1d", 0.5, 0.5, 0.5]], "relaxed_in": "r²SCAN", "starting_structure": "a calculated one from the Alexandria database"}, "ground_state": {"method": "r²SCAN", "program": "our DFT code", "energy_above_hull_meV_per_atom": 40, "magnetic_order": "none"}, "notes_on_the_results": {"notes": ["At In1, a coarser mesh of k-points changes the gradient by 7%.", "By Löwdin's projections, In1's p orbital along the axis of Vzz holds 0.81 electrons, and the two across it 0.70 each on average; In2's p orbital along the axis of Vzz holds 0.67 electrons, and the two across it 0.81 each on average; In3's p orbital along the axis of Vzz holds 0.70 electrons, and the two across it 0.73 each on average. These counts move charge from anions to cations, so they compare only between sites with like neighbours, and to about 0.03 electron. In our tests an imbalance of under 0.2 electron followed the gradient poorly.", "At Ca and Pd, a coarser mesh of k-points may change the gradient by up to a quarter, or by 0.04 × 10²¹ V/m² where it is small."]}, "run_times": {"this_property": ["Our DFT code, r²SCAN single point with electric field gradients (8 atoms, 2,704 k-points): 13 s on 16 vCPUs (AMD EPYC).", "Our DFT code, r²SCAN single point with electric field gradients (8 atoms, 1,280 k-points): 25 s on 4 vCPUs (AMD EPYC).", "Our DFT code, r²SCAN single point (8 atoms, 640 k-points): 24 s on 4 vCPUs (AMD EPYC).", "Together these used 6.7 vCPU-minutes."]}}